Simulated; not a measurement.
{"formula": "Ba3AlSb2O9", "space_group": "P-3m1", "property": "Bader charges", "method": {"name": "r²SCAN, with Bader's analysis of the density", "program": "our DFT code", "known_error": "In our tests on over 100 crystals, our DFT code's and VASP's mean charges of an element differed by 0.01 e in the median, and by about 0.3 e at most, in perchlorates, where our DFT code's match a calculation with all the electrons."}, "notes": ["Sites are numbered by element in the order of the structure's list, and are given only where an element's atoms differ by 0.05 e or more.", "A Bader charge is not an oxidation state: in a salt it's usually smaller, and in an alloy it also counts how the atoms share the space.", "Our own script averages the atoms' charges, and gives any maximum of the density on a bond between two like atoms of a non-metal or metalloid to those atoms.", "Electrons between the atoms, as in an electride, count as an atom's unless the density has a maximum there.", "The values leave out spin–orbit coupling."], "caution": "The crystal's structure or ground state is in some doubt; see the notes after the results.", "structure": {"cell": {"a": 5.75, "c": 7.065}, "sites": [["Ba", "1a", 0, 0, 0], ["Ba", "2d", "1/3", "2/3", 0.3349], ["Al", "1b", 0, 0, 0.5], ["Sb", "2d", "1/3", "2/3", 0.8194], ["O", "3e", 0.5, 0, 0], ["O", "6i", 0.1626, 0.8374, 0.6612]], "relaxed_in": "r²SCAN", "starting_structure": "a calculated one from the Alexandria database"}, "values": {"mean_charges_e": {"Ba": 1.58, "Al": 2.58, "Sb": 2.71, "O": -1.42}, "charges_of_unlike_sites_e": {"O1": -1.34, "O2": -1.45}, "mean_basin_volumes_Å3": {"Ba": 20.9, "Al": 3.5, "Sb": 10.1, "O": 12.9}}, "ground_state": {"method": "r²SCAN", "program": "our DFT code", "energy_above_hull_meV_per_atom": 55, "magnetic_order": "none"}, "notes_on_the_results": {"notes": ["The remaining notes are on the crystal's structure and ground state.", "By the formula's charges, its Sb has a partly filled s shell, so in the real crystal those ions may split into two valences and open a gap. In our tests BaBiO₃, SrBiO₃ and BiO₂ were metals with one Bi site, but had gaps in lower forms with two."]}, "run_times": {"this_property": ["Our DFT code, r²SCAN single point with Bader charges (15 atoms, 525 k-points): 8 s on 16 vCPUs (AMD EPYC)."]}}